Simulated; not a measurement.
{"film": "amorphous In–Ga–Zn oxide (In:Ga:Zn = 5:1:6)", "defect": "one added F", "series": "Added F atoms in amorphous In–Ga–Zn oxide (In:Ga:Zn = 5:1:6), from site to site", "method": "Plane-wave PAW DFT in our DFT code, at the one k-point (¼, ¼, ¼) and at the film's own fixed lattice. r²SCAN found the structures, with the middle of a smooth cutoff at 330 eV in the searches and then at 540 eV. HSE06, DD-PBE0 and HISS are single points at those structures, at 510 eV. DD-PBE0 has 1/ε∞ = 0.256 of exact exchange, by the film's calculated ε∞, and HISS is a double range-separated hybrid. An even number of electrons was relaxed without spin, and then tested for a lower magnetic state in r²SCAN, but not in the hybrids. \"HSE06, relaxed\" is no single point, but has each structure converged again in HSE06. At each charge DFT relaxed starting structures about the site. Where a first round of those gave a form of the wanted sort, with an even number of electrons, a learned potential proposed more. The lowest form of that sort was taken, which needn't be the lowest in the cell. Where hops were searched, it then settled, step by step, into any lower minimum that it reaches with its charge kept, either over less than 0.2 eV or, if that minimum is no hop away, by a way no higher than its lowest hop. The film wasn't annealed about it. Only the ion F⁻ was searched, between the film's atoms or in the place of an O that it pushes out. The first starts lay within about 3.5 Å of the chosen O, and were followed wherever they relaxed to. A formation energy has the Fermi level at the same method's conduction edge, counts F from ½F₂ at rest, and has Kumagai and Oba's correction for a charge's images. The edges are from a 2×2×2 mesh through Γ. Electrons that spread over more than a quarter of the atoms are the band's, and give no value. Atoms' charges and spins, lengths and harmonic wavenumbers are r²SCAN's, the last with all but the defect's own atoms held. A free energy adds the ideal gases, those atoms' modes and an O₂'s spin states, less the chosen O's three modes for each O of the film that those atoms include or replace, and no other change in the film's vibrations or edges. To see whether the glass itself had relaxed, each of r²SCAN's forms was undone and relaxed, which can miss a gain. A form one hop away wasn't, and may include one. It's the end of a hop that was recorded, and others may end lower. In, Ga and Zn count as bonded to O, F or N within 2.65, 2.35 and 2.5 Å, and to Cl within 0.35 more. Two anions are bonded within 2.1 Å, or 2.3 with Cl. A metal's count of O leaves out an added O₂. Its bond to O is broken or made if it passes that length by 0.15 Å on both sides. Coordinates are in Å from the middle of the defect's anions, or from the O that has most of a lone hole, as are a form's distances to the chosen site and to other forms. The film's change leaves out any atom that is added or taken out, with its bonds.", "film's_making": "The film is modelled by 7 cubic, periodic and stoichiometric cells of 162 atoms, with no surface and no hydrogen of their own. A learned potential cooled each from a melt, at 10 K/ps from 1,900 to 700 K, at no pressure. 1 more of this film's cells was dropped for beginning to crystallise. r²SCAN relaxed the cells to zero pressure, though a cube keeps a shear stress of about 1 GPa, and aged them: it put a vacancy (neutral, and +2) or a proton at each O, or a hydride beside each metal atom, relaxed, undid that and relaxed again, and kept any form that was over 0.04 eV lower with no O–O or metal–metal bond. A wider search can still find lower ones. A sputtered or ALD film isn't made so, and its structure may differ.", "known_errors": "At 30 sites of ten such defects in three compositions, r²SCAN's search was repeated with up to twice the starts and other random shakes. Of their 55 forms, 51 kept their energy within 0.05 eV. The other four differed by 0.3 to 0.5 eV (20 to 35% of r²SCAN's mean gap), two each way, so a search can miss a lower form. In cells four times as large, relaxed again in r²SCAN at the lower cutoff and with no new search, 55 formation energies moved by 0.13 eV, and 39 levels by 0.12 (root mean squares; both about 9% of that gap). Those of charged added O, of two holes and of two trapped electrons moved by up to 0.5. At the same structures, 16 r²SCAN levels differed in VASP by 0.04 eV, and 47 formation energies by 0.08 (root mean squares; 3 and 6% of that gap).", "lab_check": "No energy or level of this defect in an amorphous film was compared with a measurement, so those and their trends with composition are unchecked. In crystals, the enthalpies of making ZnF₂ and GaF₃ from their metals' oxides and F₂, with O₂ given off, were compared with measured ones, at 298 K and with r²SCAN's harmonic modes. HSE06's were 2.5% off (0.05 eV for each F; a root mean square), within our bar of 0.2 eV, r²SCAN's and DD-PBE0's 3%, and HISS's 6%. HSE06's gap of amorphous InGaZnO₄ is 21% under measured ones, and DD-PBE0's and HISS's are 8 to 9% over.", "cell": {"atoms": "In30 Ga6 Zn36 O90", "side_Å": 12.76, "film's_density_g/cm³": 6.14}, "site": "cell 2, site 145, an O that was chosen at random, apart from its cell's others", "cell's_gap_eV": {"r²SCAN": 1.1, "HSE06": 2.17, "DD-PBE0": 2.92, "HISS": 3.07, "HSE06, relaxed": 2.24}, "calculated_static_permittivity_in_the_correction": 13.6, "charges": [{"charge": "−1", "starting_structures": "54", "it_is": "a fluoride ion", "its_anions": [{"atom": "F", "its_metals_(and_how_many_O_each_has)": "Zn at 1.95 Å (3 O), Zn at 2.05 Å (4 O), Zn at 2.12 Å (3 O)", "Bader_charge_e": -0.8}], "from_the_chosen_site_Å": 5.0, "film's_change": {"furthest_move": "O by 1.53 Å", "move_over_0.5_Å": "4 O, 1 Zn and 1 In", "bonds_broken": "4 Zn–O", "bonds_made": "2 In–O, 1 Ga–O and 2 Zn–O"}, "atoms_within_3.5_Å_xyz": "F 0.00 0.00 0.00; Zn 1.93 -0.14 0.25; Zn -0.39 1.87 -0.74; Zn -1.03 -1.84 0.25; O -2.38 -0.68 1.06; O -1.04 2.18 1.30; Zn 0.26 -0.81 -2.61; O 2.04 -0.78 -1.66; O -0.33 1.07 -2.59; O 1.97 1.92 0.62; O -0.86 -2.21 -1.70; O 0.72 -0.53 3.03; In -0.65 0.94 2.95; O 0.15 -2.96 1.28; In -2.91 1.36 0.65", "its_own_atoms'_wavenumbers_cm⁻¹": [389, 324, 201], "formation_energy_eV": {"r²SCAN": -3.27, "HSE06": -3.15, "DD-PBE0": -3.49, "HISS": -3.68, "HSE06, relaxed": -3.18}, "of_which_the_images'_correction_in_r²SCAN_eV": 0.05, "to_add_for_a_free_energy_eV": {"against": "1 bar of F₂"}}], "note_on_the_runs": "A run of rough relaxations has up to four, with the time of all and the steps of the longest.", "run_times": ["rough r²SCAN relaxations of a search, in our DFT code, 17 runs (162 to 163 atoms): 101 to 2,601 s each on 4 vCPUs (AMD EPYC, Intel Xeon).", "relaxations with a learned potential, and not DFT (163 atoms): 6 s on one shared H100.", "r²SCAN relaxation and single point, in our DFT code, 3 runs (162 to 163 atoms): 164 to 237 s each on 8 vCPUs (AMD EPYC, Intel Xeon).", "single points in HSE06, DD-PBE0, HISS, with the search for lower states, in our DFT code (163 atoms): 53 s on one H100.", "HSE06 relaxation and single point, in our DFT code (163 atoms): 35 s on one H100.", "r²SCAN force constants by finite differences, in our DFT code, 2 runs (162 to 163 atoms): 291 to 421 s each on 8 vCPUs (AMD EPYC, Intel Xeon).", "the molecule F₂ in each method, with its modes, in our DFT code (2 atoms): 209 s on 8 vCPUs (AMD EPYC 9755).", "rough r²SCAN relaxations of a search, in our DFT code (162 atoms): 50 s on 8 vCPUs (AMD EPYC).", "single points in HSE06, DD-PBE0, HISS, with the search for lower states, in our DFT code (162 atoms): 48 s on one H200.", "HSE06 relaxation and single point, in our DFT code (162 atoms): 25 s on one H200.", "single points in r²SCAN, HSE06, DD-PBE0, HISS, with the search for lower states, in our DFT code (162 atoms): 124 s on one H200.", "single points in HSE06, with the search for lower states, in our DFT code (162 atoms): 35 s on one H200."]}